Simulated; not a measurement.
{"formula": "KAsP2O8", "space_group": "P-3", "property": "effective masses", "method": {"name": "r²SCAN without spin–orbit coupling or phonons, as the bare bands' conductivity masses, averaged over each edge's carriers at 300 K", "program": "The DFT code and BoltzTraP2 26.3.1", "known_error": "We have no test on bands as narrow as its holes', whose masses depend strongly on the functional, and whose real carriers often hop as small polarons, while in our tests the electrons' masses of 12 semiconductors were 8% off HSE06's."}, "notes": ["A carrier's mass is the harmonic mean over directions.", "The distance to the next band is the least at one k-point, among the states within 0.1 eV of the edge.", "The remaining notes are on the crystal's structure and ground state.", "The gap in r²SCAN is typically 20 to 30% too narrow, by our tests."], "values": {"electron_mass_mₑ": 1.4, "electron_masses_by_direction_mₑ": {"in the ab plane": 1.3, "along c": 1.6}, "electron_density_of_states_mass_mₑ": 1.2, "effective_density_of_conduction_states_at_300_K_per_cm3": 3.5e+19, "conduction_bottom_at": "Γ", "distance_to_the_next_conduction_band_eV": 3.27, "hole_mass_mₑ": 3.3, "hole_masses_by_direction_mₑ": {"in the ab plane": 4.1, "along c": 2.4}, "hole_density_of_states_mass_mₑ": 5.2, "effective_density_of_valence_states_at_300_K_per_cm3": 3e+20, "valence_top_at": "A", "distance_to_the_next_valence_band_eV": 0.0}, "structure": {"cell": {"a": 4.624, "c": 8.46}, "sites": [["K", "1a", 0, 0, 0], ["As", "1b", 0, 0, 0.5], ["P", "2d", "1/3", "2/3", 0.3054], ["O", "2d", "1/3", "2/3", 0.1308], ["O", "6g", 0.0402, 0.3335, 0.3725]], "relaxed_in": "r²SCAN", "starting_structure": "a calculated one from the Open Quantum Materials Database"}, "ground_state": {"method": "r²SCAN", "program": "dft", "energy_above_hull_meV_per_atom": 0, "magnetic_order": "none"}, "notes_on_the_results": {"notes": ["Two bands meet at the valence top, to within 5 meV."]}, "run_times": {"this_property": ["r²SCAN single point with band energies, 2 runs (12 atoms, 75 k-points): 6 s (bands at 9 k-points) and 11 s (bands at 68 k-points) on 4 vCPUs (Intel Xeon).", "r²SCAN single point with band energies, 3 runs (12 atoms, 75 k-points): from 4 s (bands at 207 k-points) to 8 s (bands at 320 k-points) on 16 vCPUs, summing to 20 s.", "BoltzTraP2, band interpolation and Boltzmann transport (12 atoms, 5 bands, 244 irreducible k-points): 8 s on 4 vCPUs (AMD EPYC).", "Together these used 7.0 vCPU-minutes."]}}